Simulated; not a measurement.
{"formula": "PbThV2O8", "space_group": "I-4m2", "property": "band gap", "method": {"name": "HSE06, without phonons or spin–orbit coupling, but for the values that name the coupling", "program": "dft", "known_error": "In our tests on 25 oxides of early transition metals to which it gave 2 to 4 eV, HSE06 missed the measured gap, mostly an edge of absorption, by 0.4 eV on average, and was usually too wide."}, "notes": ["The change that spin–orbit coupling makes to the gap is from HSE06 made self-consistent with it.", "Coordinates of k are in the reciprocal axes of the conventional cell."], "values": {"band_gap_eV": 3.41, "gap_type": "indirect", "valence_top_at": "zone-boundary point k = (0.5, 0.5, 0.5)", "conduction_bottom_at": "Γ", "least_direct_gap_eV": 3.92, "least_direct_gap_at": "zone-boundary point k = (0.5, 0.5, 0.5)", "band_gap_with_spin_orbit_eV": 3.37, "least_direct_gap_with_spin_orbit_eV": 3.86}, "structure": {"cell": {"a": 7.441, "c": 6.519}, "sites": [["Pb", "2a", 0, 0, 0], ["Th", "2c", 0, 0.5, 0.25], ["V", "2b", 0, 0, 0.5], ["V", "2d", 0, 0.5, 0.75], ["O", "8i", 0.1851, 0, 0.6575], ["O", "8i", 0.329, 0, 0.0745]], "relaxed_in": "r²SCAN", "starting_structure": "a calculated one from the Materials Project"}, "ground_state": {"method": "r²SCAN", "program": "dft", "energy_above_hull_meV_per_atom": 0, "band_gap_eV": 2.52, "band_gap_with_spin_orbit_eV": 2.49, "magnetic_order": "none"}, "run_times": {"this_property": ["HSE06 single point with band energies, 2 runs (12 atoms): 11 s (45 k-points, bands at 5 k-points) and 12 s (3×3×3 k-mesh, bands at 1 k-point) on 16 vCPUs (AMD EPYC).", "HSE06+SOC single point with band energies (12 atoms, 3×3×3 k-mesh, bands at 1 k-point): 35 s on 16 vCPUs (AMD EPYC).", "Together these used 15 vCPU-minutes."]}}